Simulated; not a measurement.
{"formula": "ScNi3Ge2", "space_group": "P6_3/mmc", "property": "electric field gradients and quadrupole couplings", "method": {"name": "r²SCAN", "program": "our DFT code", "known_error": "In our tests on 74 crystals, 83 quadrupole couplings of various elements lay typically 10% from the measured ones, and within 25% four times in five, though small ones can be far off."}, "notes": ["The gradients are for atoms at rest. Vzz is the tensor's principal value of largest size. A coupling is the size of eQVzz/h, for the isotope's tabulated quadrupole moment Q (Stone, IAEA, INDC(NDS)-0833, 2021). A site's number counts its element's sites in the structure's order."], "caution": "Some of these results are doubtful; see the notes after them.", "structure": {"cell": {"a": 3.962, "c": 12.212}, "sites": [["Sc", "2b", 0, 0, 0.25], ["Ni", "2a", 0, 0, 0], ["Ni", "4f", "1/3", "2/3", 0.0863], ["Ge", "4f", "1/3", "2/3", 0.6118]], "relaxed_in": "r²SCAN", "starting_structure": "a guess, made by putting other elements into a known structure and scaling its cell"}, "values": {"sites": {"Sc": {"Vzz_1e21_V_per_m2": -1.54, "asymmetry": 0.0, "Vzz_axis": "along c (towards a neighbouring Ni)", "isotope": "45Sc", "quadrupole_coupling_size_MHz": 8.2, "highest_NQR_line_MHz": 1.76}, "Ni1": {"Vzz_1e21_V_per_m2": 2.07, "asymmetry": 0.0, "isotope": "61Ni", "quadrupole_coupling_size_MHz": 8.11, "highest_NQR_line_MHz": 4.06}, "Ni2": {"Vzz_1e21_V_per_m2": null}, "Ge": {"Vzz_1e21_V_per_m2": 5.2, "asymmetry": 0.0, "isotope": "73Ge", "quadrupole_coupling_size_MHz": 24.7, "highest_NQR_line_MHz": 4.11}}}, "ground_state": {"method": "r²SCAN", "program": "our DFT code", "energy_above_hull_meV_per_atom": 40, "magnetic_order": "none"}, "notes_on_the_results": {"notes": ["In 10²¹ V/m², Vzz comes out as +0.7 (asymmetry 0.00) at Ni2. That isn't given as a value, since it changes much with the k-points.", "The gradient at Ni1 is less sure than the known error says. In our repeats of gradients over 0.3 × 10²¹ V/m² that passed our other checks, our DFT code's and VASP's sizes differed by over a quarter at 17 of 48 sites of Ni and 12 of 44 of Ir, against 4% of all others.", "At Ni1 and Ge, a coarser mesh of k-points may change the gradient by up to a quarter, or by 0.04 × 10²¹ V/m² where it is small.", "The remaining notes are on the crystal's structure and ground state.", "Another structure of this formula, one from Alexandria in space group C2/m, lies 32 meV per atom below the crystal."]}, "run_times": {"this_property": ["Our DFT code, r²SCAN single point with electric field gradients (12 atoms, 1,536 k-points): 14 s on 16 vCPUs (AMD EPYC).", "Our DFT code, r²SCAN single point with electric field gradients (12 atoms, 588 k-points): 42 s on 4 vCPUs (Intel Xeon).", "Together these used 6.5 vCPU-minutes."]}}